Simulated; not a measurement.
{"formula": "TmAuIn", "space_group": "P-62m", "property": "Bader charges", "method": {"name": "r²SCAN, with Bader's analysis of the density", "program": "our DFT code", "known_error": "In our tests on ten compounds of lanthanides with 4f in the core, our DFT code's charge on the lanthanide was 0.03 to 0.08 e higher than VASP's, and no other element's differed by more."}, "notes": ["Sites are numbered by element in the order of the structure's list, and are given only where an element's atoms differ by 0.05 e or more.", "A Bader charge is not an oxidation state: in a salt it's usually smaller, and in an alloy it also counts how the atoms share the space.", "Our own script averages the atoms' charges, and gives any maximum of the density on a bond between two like atoms of a non-metal or metalloid to those atoms.", "Electrons between the atoms, as in an electride, count as an atom's unless the density has a maximum there.", "The values leave out spin–orbit coupling.", "The remaining notes are on the crystal's structure and ground state.", "Tm is calculated as trivalent, with its 4f electrons held in the core, so their moment and levels are left out. Its PAW file is pslibrary's, regenerated with an added f projector that was set by agreement with VASP.", "The ground state's values with spin–orbit coupling are our DFT code's without it, plus the changes that VASP finds in r²SCAN, since our DFT code can't add it with our PAW files that hold 4f electrons in the core."], "caution": "The crystal's structure or ground state is in some doubt; see the notes after the results.", "values": {"mean_charges_e": {"Tm": 1.66, "Au": -1.68, "In": 0.01}, "charges_of_unlike_sites_e": {"Au1": -1.47, "Au2": -1.78}, "mean_basin_volumes_Å3": {"Tm": 16.1, "Au": 27.7, "In": 22.1}}, "structure": {"cell": {"a": 7.686, "c": 3.867}, "sites": [["Tm", "3f", 0.4022, 0, 0], ["Au", "1a", 0, 0, 0], ["Au", "2d", "1/3", "2/3", 0.5], ["In", "3g", 0.7358, 0, 0.5]], "relaxed_in": "r²SCAN", "starting_structure": "a calculated one from the Materials Project"}, "ground_state": {"method": "r²SCAN", "program": "our DFT code", "energy_above_hull_meV_per_atom": 0, "magnetic_order_without_4f_moments": "none"}, "notes_on_the_results": {"notes": ["The remaining notes are on the crystal's structure and ground state.", "Learned potentials relaxed some other structures of this formula and put them higher, and DFT didn't calculate them, so one may still be lower."]}, "run_times": {"this_property": ["Our DFT code, r²SCAN single point with Bader charges (9 atoms, 637 k-points): 36 s on 4 vCPUs (AMD EPYC)."]}}